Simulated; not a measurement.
{"formula": "Co2NiGa4", "space_group": "I4/mmm", "property": "relaxed structure and formation energy", "method": {"name": "r²SCAN", "program": "dft", "known_error": "On magnetic metals in our tests, it missed measured formation enthalpies by 0.08 eV per atom and volumes by 2% on average. Its competing phases and elements may have used any of our builds. Put on one zero, their energies agreed within 0.13 meV per atom in nine of ten, but about one magnetic run in fifty ended in another state."}, "notes": ["A learned potential took the relaxation's first steps, and DFT finished it. No distortion of lower symmetry was looked for, except any that an order of spins or orbitals brings, so the crystal may be unstable against one.", "The hull is built from a list of measured and predicted phases of these elements, in the same method. Most of those were relaxed by a learned potential and then loosely by DFT, which in a few left the potential's cell as it was.", "In our tests the cohesive energies of 22 transition metals missed by 0.4 eV per atom on average, and a compound carries its elements' errors in proportion.", "The states at the Fermi level are averaged over about 0.1 eV.", "The formation energy is relative to ferromagnetic fcc Co (lower in r²SCAN than its usual form), ferromagnetic fcc Ni and α-Ga.", "Our list of phases has no other structure of this formula, so none was compared.", "r²SCAN puts the magnetic metals Cr, Fe and Co too low in energy beside many of their compounds, so one that has been made can seem unstable, most of all where that element is among its competing phases. In our tests, the formation energies of CoSb, Co₂P, Zr₂Co, HfCo₂, FeGe, FeSi and Cr₃Si lay about 0.1 to 0.2 eV per atom above measured ones, but those of Pt's alloys with Cr or Fe (CrPt₃, FePt, FePt₃ and Fe₃Pt) lay about as far below.", "r²SCAN can give a metal moments that are too large, or that the real one lacks, and can choose the wrong order."], "values": {"formation_energy_eV_per_atom": -0.22, "energy_above_hull_meV_per_atom": 57, "cohesive_energy_eV_per_atom": 3.86, "band_gap_eV": 0.0, "states_at_fermi_level_per_eV_per_atom": 0.43, "unenhanced_sommerfeld_coefficient_mJ_per_K2_per_mol_of_atoms": 1.01, "density_g_per_cm3": 8.27, "volume_Å3_per_atom": 13.07, "magnetic_order": "antiferromagnetic", "kind_of_order_is_decided_in_this_method": true, "net_moment_μB_per_formula_unit": 0.0, "dimensions_of_bonding": 3, "is_polar": false, "nearest_neighbours_Å": {"Co–Ga": 2.46, "Ni–Ga": 2.46}, "neighbours": {"Co": "8 Ga at 2.46 Å, 2 Co at 2.82 Å and 2 Ni at 2.85 Å [distorted cuboctahedron]", "Ni": "8 Ga at 2.46 Å and 4 Co at 2.85 Å [distorted cuboctahedron]", "Ga": "2 Ni at 2.46 Å, 4 Co at 2.46 Å and 6 Ga (2 at 2.82 and 4 at 2.85 Å)"}, "lowest_mixture_of_other_formulas": [{"formula": "CoGa", "space_group": "Pm-3m", "share_of_atoms": 0.429, "formation_energy_eV_per_atom": -0.189, "structure_is_from": "the Materials Project"}, {"formula": "Ni2Ga3", "space_group": "P-3m1", "share_of_atoms": 0.357, "formation_energy_eV_per_atom": -0.426, "structure_is_from": "the Materials Project"}, {"formula": "CoGa2", "space_group": "P4/mmm", "share_of_atoms": 0.214, "formation_energy_eV_per_atom": -0.204, "structure_is_by_analogy": true}], "energy_above_that_mixture_meV_per_atom": 57}, "structure": {"cell": {"a": 5.691, "c": 5.647}, "sites": [["Co", "4c", 0, 0.5, 0], ["Ni", "2a", 0, 0, 0], ["Ga", "8f", 0.25, 0.25, 0.25]], "relaxed_in": "r²SCAN", "before_relaxation": {"source": "a calculated one from the Alexandria database", "space_group": "I4/mmm", "cell": {"a": 5.792, "c": 5.638}, "sites": [["Co", "4c", 0, 0.5, 0], ["Ni", "2a", 0, 0, 0], ["Ga", "8f", 0.25, 0.25, 0.25]]}}, "notes_on_the_results": {"notes": ["The relaxed crystal is itself among the listed phases, one from Alexandria."]}, "run_times": {"relaxation_and_ground_state": ["The learned potential PET-OMat, first guess at the structure, which DFT may not use (7 atoms): 10 s on 4 vCPUs (AMD EPYC).", "r²SCAN single point, 7 runs: from 8 s (7 atoms, 5×5×5 k-mesh, spin-polarised) to 26 s (14 atoms, 256 k-points, spin-polarised, light settings) on 4 vCPUs (AMD EPYC), summing to 1.9 min.", "r²SCAN single point, 7 runs (spin-polarised): from 9 s (14 atoms, 256 k-points, light settings) to 39 s (28 atoms, 128 k-points, light settings) on 16 vCPUs (AMD EPYC), summing to 3.0 min.", "r²SCAN relaxation, 3 runs (spin-polarised): from 11 s (7 atoms, 8×8×8 k-mesh, 5 steps) to 38 s (14 atoms, 240 k-points, 5 steps) on 16 vCPUs (AMD EPYC), summing to 71 s.", "r²SCAN single point with band energies (14 atoms, 432 k-points, bands at 115 k-points, spin-polarised): 31 s on 16 vCPUs (AMD EPYC).", "Together these used 84 vCPU-minutes."]}}